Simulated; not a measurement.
{"formula": "Ca2Ni3", "space_group": "Cmce", "property": "plasma frequency and Fermi velocity", "method": {"name": "r²SCAN", "program": "The DFT code and BoltzTraP2 26.3.1", "known_error": "In our tests on 28 metals, its plasma frequencies missed the measured ones by 13% in the median and were mostly too high, most of all in the magnets Fe and FeSn, at 1.7 and 2.6 times the measured."}, "notes": ["BoltzTraP2 interpolated the bands from 540 irreducible k-points. The sums over the Fermi surface are at 300 K, without spin–orbit coupling. The plasma frequency is Drude's, unscreened. All electrons are taken to have one mean free path λ, which isn't calculated. Correlations that make electrons heavier are left out."], "values": {"plasma_frequency_eV": 2.78, "rms_fermi_velocity_1e5_m_per_s": 3.29, "resistivity_times_mean_free_path_1e-16_ohm_m2": 22.5, "lowest_plasma_frequency_eV": 1.99, "highest_plasma_frequency_eV": 3.5, "resistivity_times_mean_free_path_along_best_axis_1e-16_ohm_m2": 15.2, "resistivity_times_mean_free_path_along_worst_axis_1e-16_ohm_m2": 40.1}, "structure": {"cell": {"a": 4.913, "b": 9.686, "c": 7.449}, "sites": [["Ca", "8f", 0, 0.158, 0.4048], ["Ni", "4a", 0, 0, 0], ["Ni", "8e", 0.25, 0.4144, 0.25]], "relaxed_in": "r²SCAN", "starting_structure": "a calculated one, made by putting other elements into a structure from the Materials Project or the Crystallography Open Database and relaxing it with the learned potential PET-OMat"}, "ground_state": {"method": "r²SCAN", "program": "dft", "energy_above_hull_meV_per_atom": 9, "magnetic_order": "none"}, "notes_on_the_results": {"notes": ["The plasma frequency is 3.50 eV along a, 2.64 along c and 1.99 along b, with a root mean square of 2.78. On their own k-mesh, these sums have 0.48 states per eV and atom at the Fermi level.", "The resistivity times λ is 15.2 × 10⁻¹⁶ Ω m² along a, 23.3 along c and 40.1 along b, with a harmonic mean of 22.5."]}, "run_times": {"this_property": ["r²SCAN single point with band energies, 5 runs (10 atoms, 240 k-points): from 9 s (bands at 90 k-points) to 21 s (bands at 320 k-points) on 16 vCPUs (AMD EPYC), summing to 82 s.", "BoltzTraP2, band interpolation and Boltzmann transport, 3 runs (10 atoms): from 3 s (6 bands, 90 irreducible k-points) to 4 s (7 bands, 540 irreducible k-points) on 4 vCPUs (Intel Xeon), summing to 10 s.", "Together these used 23 vCPU-minutes."]}}